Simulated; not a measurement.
{"formula": "Gd2V2O7", "space_group": "C2", "property": "piezoelectric response", "method": {"name": "r²SCAN+U (U = 1 eV on V), from the Berry phases and stresses of strained cells, the Born charges and the vibrations at Γ, at 0 K", "program": "dft", "known_error": "In our tests of r²SCAN on three crystals like wurtzite, d₃₃ was 2 to 20% from the measured one, and a soft crystal's coefficients, or those whose electrons' and atoms' parts largely cancel, can be much further off; none of those tests was on a magnet."}, "notes": ["The remaining notes are on the crystal's structure and ground state.", "The crystal's structure is within 0.1 Å of space group C2/m.", "In our tests on oxides, the gap in r²SCAN with a U missed measured ones by 0.5 eV on average, and was about as often too wide as too narrow.", "r²SCAN+U can choose the wrong magnetic order, or give one to a crystal that really has none.", "With a U, an order of the d orbitals can distort a crystal far more than it really does."], "caution": "Some of these results are doubtful; see the notes after them.", "values": {"largest_longitudinal_e_C_per_m2": null, "largest_longitudinal_d_pC_per_N": null, "largest_shear_d_pC_per_N": null, "size_of_hydrostatic_d_pC_per_N": null, "largest_longitudinal_g_mV_m_per_N": null, "largest_thickness_coupling_k2_percent": null, "largest_shear_thickness_coupling_k2_percent": null, "largest_clamped_film_e31f_C_per_m2": null, "largest_harvesting_figure_GPa": null, "e_C_per_m2": null, "d_pC_per_N": null}, "structure": {"cell": {"a": 6.91, "b": 9.417, "c": 5.131, "beta": 101.19}, "sites": [["Gd", "2a", 0, 0, 0], ["Gd", "2a", 0, 0.3843, 0], ["V", "4c", 0.236, 0.6909, 0.4077], ["O", "2b", 0, 0.6897, 0.5], ["O", "4c", 0.0931, 0.1941, 0.2782], ["O", "4c", 0.2339, 0.5359, 0.2084], ["O", "4c", 0.236, 0.8526, 0.2179]], "relaxed_in": "r²SCAN+U (U = 1 eV on V)", "starting_structure": "a calculated one from the Alexandria database"}, "ground_state": {"method": "r²SCAN+U", "program": "dft", "energy_above_hull_meV_per_atom": 114, "magnetic_order": "ferrimagnetic", "kind_of_order_is_decided_in_this_method": false}, "notes_on_the_results": {"notes": ["For one entry of the Born tensor of the site O1, r²SCAN+U gives 1.80 e and HSE06 gives −4.18 e. So large a difference is rare in our runs, and either calculation's Born charges may be far off, as may any figure that rests on them.", "No reliable coefficients were found. A vibration at Γ is imaginary, at 200i cm⁻¹, so in r²SCAN+U the crystal would distort, unless zero-point motion or heat holds it. The response to a strain is given only at a minimum. That vibration's kinetic energy is 76% O and 20% V. Moving the atoms along the vibration at 200i cm⁻¹ would lower the space group to P1.", "The remaining notes are on the crystal's structure and ground state.", "The crystal's relaxation began in space group C2/m with 11 atoms in the primitive cell, and didn't keep that symmetry.", "Another structure of this formula, one from the Materials Project in space group Fd-3m, lies 53 meV per atom below the crystal.", "The magnetic order is undecided, since the lowest states are too close to rank with confidence.", "The gap depends on the order: in r²SCAN+U and on the same k-points, another state, with opposed spins and no net moment, has a gap that is 0.16 eV wider."]}, "run_times": {"this_property": ["r²SCAN+U finite-difference Γ-point phonons with their ground state (11 atoms, 144 k-points, spin-polarised): 20 min on 16 vCPUs (AMD EPYC).", "r²SCAN+U single point with Berry-phase polarisation, 34 runs (11 atoms, 392 k-points, spin-polarised): 30 s to 1.9 min each on 16 vCPUs, summing to 35 min.", "HSE06 single point (11 atoms, 60 k-points, spin-polarised): 4.5 min on 16 vCPUs (AMD EPYC).", "HSE06 DFPT permittivity and Born charges with their ground state (11 atoms, 60 k-points, further k-points of its own for the field's response, spin-polarised): 7.5 min on 32 vCPUs (AMD EPYC).", "Together these used 20 vCPU-hours."]}}